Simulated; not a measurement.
{"formula": "Y5Rh", "space_group": "C2/m", "property": "orbital make-up of the electronic states", "method": {"name": "r²SCAN, with Löwdin's projections of the states", "program": "our DFT code", "known_error": "In our tests on 61 crystals, our DFT code and VASP agreed within 0.05 eV on a centre and 1 point on a share nine times in ten, but another choice of orbitals often changes a share by 10 to 60% of itself, and typically moves a centre by 0.1 eV, or by 0.3 for an early metal's d and 0.7 for a metal's p."}, "notes": ["Our DFT code projects the states on free atoms' orbitals, made orthogonal by Löwdin's method, and our own script averages over energy, so counts and shares are approximate.", "The remaining notes are on the crystal's structure and ground state.", "r²SCAN can give a metal moments that are too large, or that the real one lacks, and can choose the wrong order."], "values": {"filled_shells": null, "shares_at_the_fermi_level_percent": null}, "structure": {"cell": {"a": 12.206, "b": 3.623, "c": 8.493, "beta": 111.86}, "sites": [["Y", "2a", 0, 0, 0], ["Y", "4i", 0.3306, 0, 0.2074], ["Y", "4i", 0.3718, 0, 0.6213], ["Rh", "2c", 0, 0, 0.5]], "relaxed_in": "r²SCAN", "starting_structure": "a calculated one from the Alexandria database"}, "ground_state": {"method": "r²SCAN", "program": "our DFT code", "energy_above_hull_meV_per_atom": 86, "magnetic_order": "antiferromagnetic"}, "notes_on_the_results": {"notes": ["A run for this analysis departs from the ground state's: a moment differs by 0.69 μB. So one of the two isn't converged, or they are in different states. For that reason its figures, which follow, don't count as the crystal's values. Filled states per atom, of the shells that this analysis covers, with their centre, and in brackets their mean energies around the 10% and the 90% mark: Y 4d, 2.0 electrons at −1.24 eV (−2.85 to −0.21); Rh 4d, 8.4 electrons at −2.57 eV (−3.11 to −1.64). Energies are from the Fermi level, and states are counted down to −12 eV, or −17 for Y 4d. A shell may have gaps between its marks, and a little weight in a distant band can pull either one far out. The d shell of Y is wide enough to take in part of its neighbours' states, so its count can be too high.", "A run for this analysis departs from the ground state's: a moment differs by 0.69 μB. So one of the two isn't converged, or they are in different states. For that reason its figures, which follow, don't count as the crystal's values. States at the Fermi level, per eV and per atom of each element: Y 4d 0.750 and Rh 4d 0.247. So the states there are 81% Y 4d, 5% Rh 4d and 14% in other orbitals. The d shell of Y is wide enough to take in part of its neighbours' states, so its share can be too high. All the states, of both spins, per eV and atom: 0.774 at the Fermi level. Below it they average 1.070 over 0.3 eV and 0.965 over 1.5 eV, and above it 0.924 and 1.216. Within 1.5 eV of the Fermi level, and averaged over about 0.1 eV, that density is highest (1.62) at +1.25 eV. It is lowest (0.71) at the lower end of that range."]}, "run_times": {"this_property": ["Our DFT code, r²SCAN single point with density of states (12 atoms, 200 k-points, 864-point k-mesh for the density of states, spin-polarised): 16 min on 16 vCPUs (AMD EPYC).", "Our DFT code, r²SCAN single point with density of states (12 atoms, 525 k-points, 864-point k-mesh for the density of states, spin-polarised): 16 min on 32 vCPUs (AMD EPYC).", "Together these used 13 vCPU-hours."]}}